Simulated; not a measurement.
{"series": "Ti(CH3)2Cp2* → Ti(CH2)(CH3)Cp2* + H* (Cp is cyclopentadienyl, C5H5), on the clean faces of conductors", "what_changes": "the face", "about": "These values are gathered from the members' own records, and the series may have further members that aren't given here. A pair of members is compared in the methods that have both. The methods disagree on it if two put it in opposite orders, each by more than any stated margin, and it's otherwise too close to tell if one is within that margin. Signs are counted likewise. A percentage is null where the mean size is within the margin. Agreement between methods doesn't show that they're right.", "quantities": [{"quantity": "the reaction's energy, in eV", "methods_and_checks": ["Plane-wave PAW DFT. rev-vdW-DF2 made the structures and vibrations, from starts that learned potentials proposed, and r²SCAN+rVV10, optB88-vdW and RPBE are single points on those structures. optB88-vdW is close kin to rev-vdW-DF2, so their agreement shows little, and RPBE has no dispersion, so it binds large fragments too weakly. A star marks what is adsorbed. Each fragment is alone in its cell on a clean face, where a film that grows is crowded and rough. Energies are electronic, with no zero-point energy unless they say so. Against 9 binding energies of H, O and small molecules on Ru, Rh and Ir, derived from measurements, the mean absolute error was 0.33 eV (29% of the mean size) in rev-vdW-DF2, 0.49 (43%) in r²SCAN+rVV10, 0.33 (29%) in optB88-vdW and 0.29 (25%) in RPBE. In rev-vdW-DF2, all of them were too strong. RPBE's error is mostly that of NH₃ and two alkanes, which it binds too weakly or not at all. In rev-vdW-DF2, 7 differences between them of over 0.2 eV (0.61 on average) were 25% off, and 100% had the right sign. So rev-vdW-DF2 missed our pass mark (0.2 eV and 25%, with differences under 50% off and 85% right in sign). Trends between faces are barely tested. No measured case had a halogen, a precursor or a large ligand, or was on Mo or a compound. In all 26 whole reactions that were checked against tabulated enthalpies (of metal halides, carbonyls and RuO₄), all four methods put the way from the gaseous precursor to the film too far uphill, by a mean 1.6 to 1.9 eV a molecule (47% to 57% of the mean size). Their spread doesn't show this error, and how it's shared among the steps is unknown."], "members": [{"member": "Al₃Ti(110)", "note": "Ti(CH3)2Cp2* is taken as it lands from the gas, with no full bond from its Ti to the slab. A form with one may be much lower, and may be the one in which it lands on another face.", "rev-vdW-DF2": -0.22, "r²SCAN+rVV10": -0.24, "optB88-vdW": -0.18, "RPBE": 0.45}, {"member": "C49-TiSi₂(021)", "note": "Ti(CH3)2Cp2* is taken as it lands from the gas, with no full bond from its Ti to the slab. A form with one may be much lower, and may be the one in which it lands on another face.", "rev-vdW-DF2": -0.45, "r²SCAN+rVV10": -0.49, "optB88-vdW": -0.46, "RPBE": -0.16}, {"member": "C54-TiSi₂(111)", "note": "Ti(CH3)2Cp2* is taken as it lands from the gas, with no full bond from its Ti to the slab. A form with one may be much lower, and may be the one in which it lands on another face.", "rev-vdW-DF2": -0.54, "r²SCAN+rVV10": -0.59, "optB88-vdW": -0.46, "RPBE": -0.15}, {"member": "C54-TiSi₂(131)", "note": "Ti(CH3)2Cp2* is taken as it lands from the gas, with no full bond from its Ti to the slab. A form with one may be much lower, and may be the one in which it lands on another face. Ti(CH2)(CH3)Cp2* has a ring that lies on the slab, and holds its Ti by only one carbon, so it's well on the way to splitting.", "rev-vdW-DF2": -0.13, "r²SCAN+rVV10": 0.02, "optB88-vdW": 0.08, "RPBE": 1.11}, {"member": "TiN(100)", "note": "Ti(CH3)2Cp2* is taken as it lands from the gas, with no full bond from its Ti to the slab. A form with one may be much lower, and may be the one in which it lands on another face.", "r²SCAN+rVV10": 0.77, "optB88-vdW": 0.86, "RPBE": 1.15}, {"member": "TiSi(210)", "note": "Ti(CH3)2Cp2* is taken as it lands from the gas, with no full bond from its Ti to the slab. A form with one may be much lower, and may be the one in which it lands on another face.", "rev-vdW-DF2": -0.46, "r²SCAN+rVV10": -0.41, "optB88-vdW": -0.32, "RPBE": 0.33}, {"member": "Ti₅Si₃(0001)", "note": "Ti(CH3)2Cp2* is taken as it lands from the gas, with no full bond from its Ti to the slab. A form with one may be much lower, and may be the one in which it lands on another face. Ti(CH3)2Cp2* has no spin in r²SCAN+rVV10, which would make the slab a stronger magnet. Its energy includes rev-vdW-DF2's change with spin less the clean slab's, of -0.02 eV. Ti(CH3)2Cp2* had the program's warning on its electronic state: unconfirmed state. Ti(CH2)(CH3)Cp2* has no spin in r²SCAN+rVV10, which would make the slab a stronger magnet. Its energy includes rev-vdW-DF2's change with spin less the clean slab's, of -0.01 eV. Ti(CH2)(CH3)Cp2* had the program's warning on its electronic state: unconfirmed state. Ti(CH2)(CH3)Cp2* is 0.59 eV higher in rev-vdW-DF2 in the lowest pose found with no bond past the usual limit. Ti(CH2)(CH3)Cp2* has a ring that lies on the slab, and holds its Ti by only one carbon, so it's well on the way to splitting. H* has no spin in r²SCAN+rVV10, which would make the slab a stronger magnet. Its energy includes rev-vdW-DF2's change with spin less the clean slab's, of -0.03 eV. H* had the program's warning on its electronic state: changed order, unconfirmed state.", "rev-vdW-DF2": -1.99, "r²SCAN+rVV10": -1.88, "optB88-vdW": -1.64, "RPBE": -0.64}]}, {"quantity": "the barrier, as the rise from the reactants to the highest of them, the top and the products, in eV", "methods_and_checks": ["Plane-wave PAW DFT. rev-vdW-DF2 made the structures and vibrations, from starts that learned potentials proposed, and r²SCAN+rVV10, optB88-vdW and RPBE are single points on those structures. optB88-vdW is close kin to rev-vdW-DF2, so their agreement shows little, and RPBE has no dispersion, so it binds large fragments too weakly. A star marks what is adsorbed. Each fragment is alone in its cell on a clean face, where a film that grows is crowded and rough. Energies are electronic, with no zero-point energy unless they say so. Against 15 barriers of small molecules on Ru, Rh, Ir and NiAl, derived from measurements (three are those of functionals that match molecular beams, one of them RPBE), the mean absolute error was 0.41 eV (46% of the mean size) in rev-vdW-DF2, 0.50 (55%) in r²SCAN+rVV10, 0.35 (39%) in optB88-vdW and 0.16 (18%) in RPBE. On average rev-vdW-DF2 put the 7 from the gas 0.56 eV (77%) too low, the 5 splittings on the surface 0.29 eV (31%) too low and the 3 recombinations 0.28 eV (22%) too high. In rev-vdW-DF2, 29 differences between them of over 0.2 eV (0.87 on average) were 58% off, and 86% had the right sign. So rev-vdW-DF2 missed our pass mark (0.2 eV and 25%, with differences under 50% off and 85% right in sign). RPBE met it. Trends between faces are barely tested. No measured case had a halogen, a precursor or a large ligand, or was on Mo or a silicide. In all 26 whole reactions that were checked against tabulated enthalpies (of metal halides, carbonyls and RuO₄), all four methods put the way from the gaseous precursor to the film too far uphill, by a mean 1.6 to 1.9 eV a molecule (47% to 57% of the mean size). Their spread doesn't show this error, and how it's shared among the steps is unknown."], "members": [{"member": "Al₃Ti(110)", "note": "Ti(CH3)2Cp2* is taken as it lands from the gas, with no full bond from its Ti to the slab. A form with one may be much lower, and may be the one in which it lands on another face. On PET-MAD the molecule broke as it landed in 21 of 112 tries, so it probably also has a faster way to split than this one.", "rev-vdW-DF2": 1.14, "r²SCAN+rVV10": 1.18, "optB88-vdW": 1.17, "RPBE": 1.49}, {"member": "C49-TiSi₂(021)", "note": "Ti(CH3)2Cp2* is taken as it lands from the gas, with no full bond from its Ti to the slab. A form with one may be much lower, and may be the one in which it lands on another face.", "rev-vdW-DF2": 1.24, "r²SCAN+rVV10": 1.32, "optB88-vdW": 1.29, "RPBE": 1.49}, {"member": "C54-TiSi₂(111)", "note": "Ti(CH3)2Cp2* is taken as it lands from the gas, with no full bond from its Ti to the slab. A form with one may be much lower, and may be the one in which it lands on another face.", "rev-vdW-DF2": 0.48, "r²SCAN+rVV10": 0.47, "optB88-vdW": 0.63, "RPBE": 0.82}, {"member": "C54-TiSi₂(131)", "note": "Ti(CH3)2Cp2* is taken as it lands from the gas, with no full bond from its Ti to the slab. A form with one may be much lower, and may be the one in which it lands on another face. Ti(CH2)(CH3)Cp2* has a ring that lies on the slab, and holds its Ti by only one carbon, so it's well on the way to splitting. ", "rev-vdW-DF2": 0.77, "r²SCAN+rVV10": 0.83, "optB88-vdW": 0.81, "RPBE": 1.11}, {"member": "TiN(100)", "note": "Ti(CH3)2Cp2* is taken as it lands from the gas, with no full bond from its Ti to the slab. A form with one may be much lower, and may be the one in which it lands on another face.", "rev-vdW-DF2": 1.2, "r²SCAN+rVV10": 1.22, "optB88-vdW": 1.25, "RPBE": 1.54}, {"member": "TiSi(210)", "note": "Ti(CH3)2Cp2* is taken as it lands from the gas, with no full bond from its Ti to the slab. A form with one may be much lower, and may be the one in which it lands on another face. ", "rev-vdW-DF2": 1.01, "r²SCAN+rVV10": 1.11, "optB88-vdW": 1.08, "RPBE": 1.3}, {"member": "Ti₅Si₃(0001)", "note": "On the lowest proposed path DFT couldn't converge this step's saddle, so the barrier is only an estimate, which may be too high or too low. Ti(CH3)2Cp2* is taken as it lands from the gas, with no full bond from its Ti to the slab. A form with one may be much lower, and may be the one in which it lands on another face. Ti(CH3)2Cp2* has no spin in r²SCAN+rVV10, which would make the slab a stronger magnet. Its energy includes rev-vdW-DF2's change with spin less the clean slab's, of -0.02 eV. Ti(CH3)2Cp2* had the program's warning on its electronic state: unconfirmed state. Ti(CH2)(CH3)Cp2* has no spin in r²SCAN+rVV10, which would make the slab a stronger magnet. Its energy includes rev-vdW-DF2's change with spin less the clean slab's, of -0.01 eV. Ti(CH2)(CH3)Cp2* had the program's warning on its electronic state: unconfirmed state. Ti(CH2)(CH3)Cp2* is 0.59 eV higher in rev-vdW-DF2 in the lowest pose found with no bond past the usual limit. Ti(CH2)(CH3)Cp2* has a ring that lies on the slab, and holds its Ti by only one carbon, so it's well on the way to splitting. H* has no spin in r²SCAN+rVV10, which would make the slab a stronger magnet. Its energy includes rev-vdW-DF2's change with spin less the clean slab's, of -0.03 eV. H* had the program's warning on its electronic state: changed order, unconfirmed state. The top has no spin in r²SCAN+rVV10, which would make the slab a stronger magnet. Its energy includes rev-vdW-DF2's change with spin less the clean slab's, of -0.01 eV. The top had the program's warning on its electronic state: unconfirmed state.", "rev-vdW-DF2": 0.57, "r²SCAN+rVV10": 0.71, "optB88-vdW": 0.69, "RPBE": 1.22}], "agreement": {"margin": 0.05, "all methods but RPBE": {"on_each_member's_sign": {"agree": 7, "disagree": 0}, "on_each_pair's_order": {"agree": 19, "disagree": 0, "too_close_to_tell": 2}}, "all methods": {"on_each_member's_sign": {"agree": 7, "disagree": 0}, "on_each_pair's_order": {"agree": 17, "disagree": 1, "too_close_to_tell": 3}}, "r²SCAN+rVV10 against rev-vdW-DF2": {"on_each_member's_sign": {"agree": 7, "disagree": 0}, "on_each_pair's_order": {"agree": 19, "disagree": 0, "too_close_to_tell": 2}, "mean_difference": 0.0614, "mean_absolute_difference_as_percent_of_the_mean_size": 7.0, "mean_absolute_difference_in_changes_between_members_as_percent_of_their_mean_size": 16.6}, "optB88-vdW against rev-vdW-DF2": {"on_each_member's_sign": {"agree": 7, "disagree": 0}, "on_each_pair's_order": {"agree": 20, "disagree": 0, "too_close_to_tell": 1}, "mean_difference": 0.0729, "mean_absolute_difference_as_percent_of_the_mean_size": 8.0, "mean_absolute_difference_in_changes_between_members_as_percent_of_their_mean_size": 13.8}, "RPBE against rev-vdW-DF2": {"on_each_member's_sign": {"agree": 7, "disagree": 0}, "on_each_pair's_order": {"agree": 17, "disagree": 1, "too_close_to_tell": 3}, "mean_difference": 0.366, "mean_absolute_difference_as_percent_of_the_mean_size": 39.9, "mean_absolute_difference_in_changes_between_members_as_percent_of_their_mean_size": 33.8}}}]}